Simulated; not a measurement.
{"formula": "MgFeRh2", "space_group": "P4/mmm", "property": "optical response and colour of a metal", "method": {"name": "r²SCAN", "program": "dft", "known_error": "In our tests on 21 metals, its reflectance near 633 nm missed the measured one by 4 percentage points in the median, but by 19 to 28 in copper, TiN and AuAl₂, and in an earlier test by 38 in VN."}, "notes": ["The spectrum is that of independent particles, without local fields or spin–orbit coupling. The free electrons' damping isn't calculated, but taken as 0.1 eV. The transitions between bands are smeared by 0.1 eV, and their lifetimes, which would smooth peaks and dips, are left out.", "A reflectance is a flat surface's at normal incidence, and the colour is that of its mirror reflection in daylight. They and ε are means over polarisations. The film is free-standing and has that mean ε, and the sunlight is AM1.5G. The sphere is far smaller than the wavelength, and a value for a range is a mean over photon energy.", "These are the figures of the magnetic order that is given, and can change much with that order. The plasma energy and colour can be far off if the moments are false.", "The lowest plasmon is taken as the first energy at which ε₁ rises through zero with an ε₂ under 2, or under 5 if that zero is sharp.", "The remaining notes are on the crystal's structure and ground state.", "r²SCAN can give a metal moments that are too large, or that the real one lacks, and can choose the wrong order."], "structure": {"cell": {"a": 3.023, "c": 6.15}, "sites": [["Mg", "1a", 0, 0, 0], ["Fe", "1b", 0, 0, 0.5], ["Rh", "2h", 0.5, 0.5, 0.2662]], "relaxed_in": "r²SCAN", "starting_structure": "a calculated one from the Open Quantum Materials Database"}, "values": {"unscreened_plasma_energy_of_free_electrons_eV": 5.05, "least_unscreened_plasma_energy_over_polarisations_eV": 4.11, "polarisation_of_plasmon_and_onset": "across c", "lowest_plasmon_eV": null, "interband_onset_eV": null, "reflectance_percent": {"450 nm": 60, "550 nm": 58, "633 nm": 54, "650 nm": 54}, "permittivity_at_633_nm": {"ε1": 5.2, "ε2": 25}, "interband_ε2": {"0.5 eV": 11, "0.75 eV": 11, "1 eV": 19, "1.25 eV": 25, "1.5 eV": 31, "2 eV": 25, "3 eV": 18, "5 eV": 5.7}, "colour_CIELAB": {"L*": 80, "a*": -2, "b*": -2, "C*": 3}, "sunlight_absorbed_by_an_opaque_piece_percent": 42, "daylight_through_a_10_nm_film_percent": 16, "width_of_hyperbolic_range_eV": 0.0, "absorption_of_a_small_sphere_in_water_um2_per_um3": {"400 to 700 nm": 11, "700 to 1350 nm": 4.7}, "mean_interband_ε2_from_800_to_2500_nm": 19}, "ground_state": {"method": "r²SCAN", "program": "dft", "energy_above_hull_meV_per_atom": 0, "magnetic_order": "ferromagnetic"}, "notes_on_the_results": {"notes": ["The free electrons' plasma energy is 5.05 eV (5.5 across c and 4.1 along c). The plasmon is given for light polarised across c, where the crystal conducts best. That polarisation's ε₁ first rises through zero at 0.97 eV, but with an ε₂ of 18 that is too damped to count as a plasmon. That polarisation has no plasmon up to 24 eV.", "Up to 8 eV, the mean ε₂ of the transitions between bands has a local peak of 31 at 1.5 eV. For light polarised across c, the ε₂ of the transitions between bands is already over 1 at 0.3 eV, the lowest energy that is looked at, so no onset is given.", "At 633 nm, depending on the polarisation, it reflects 51% across c and 60% along c, a contrast of 9 points.", "The absorption of a small sphere of it in water has no strong, clear peak between 0.5 and 5 eV, but rises to 92 μm² per μm³ by 5 eV. The sphere's plasmon needs ε₁ near −3.5 and a small ε₂.", "From 2.03 eV to 2.43 eV, ε₁ is negative for one polarisation and positive for another, and that is the widest of several such stretches. But to count as hyperbolic it has to be larger in size than ε₂ in both, and no such range is 0.05 eV wide. Within that stretch it comes nearest at 2.23 eV, where ε is 5.9 + 27i across c and −5.6 + 26i along c."]}, "run_times": {"this_property": ["r²SCAN single point with independent-particle optics (4 atoms, 3,872 k-points, 968-point k-mesh for the optics, 67 bands, k·p interpolation between the k-points, spin-polarised): 71 s on 4 vCPUs (AMD EPYC)."]}}